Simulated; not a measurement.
{"formula": "Sc12Co6In", "space_group": "Im-3", "property": "relaxed structure and formation energy", "method": {"name": "r²SCAN", "program": "dft", "known_error": "On magnetic metals in our tests, it missed measured formation enthalpies by 0.08 eV per atom and volumes by 2% on average. Its competing phases and elements may have used any of our builds. Put on one zero, their energies agreed within 0.13 meV per atom in nine of ten, but about one magnetic run in fifty ended in another state."}, "notes": ["A learned potential took the relaxation's first steps, and DFT finished it. No distortion of lower symmetry was looked for, except any that an order of spins or orbitals brings, so the crystal may be unstable against one.", "The hull is built from a list of measured and predicted phases of these elements, in the same method. Most of those were relaxed by a learned potential and then loosely by DFT, which in a few left the potential's cell as it was.", "In our tests the cohesive energies of 22 transition metals missed by 0.4 eV per atom on average, and a compound carries its elements' errors in proportion.", "The states at the Fermi level are averaged over about 0.1 eV.", "The formation energy is relative to hcp Sc (ferromagnetic in r²SCAN, unlike the real metal; the moments lower that metal by about 40 meV per Sc atom), ferromagnetic fcc Co (lower in r²SCAN than its usual form) and tetragonal In.", "Our list of phases has no other structure of this formula, so none was compared.", "r²SCAN puts the magnetic metals Cr, Fe and Co too low in energy beside many of their compounds, so one that has been made can seem unstable, most of all where that element is among its competing phases. In our tests, the formation energies of CoSb, Co₂P, Zr₂Co, HfCo₂, FeGe, FeSi and Cr₃Si lay about 0.1 to 0.2 eV per atom above measured ones, but those of Pt's alloys with Cr or Fe (CrPt₃, FePt, FePt₃ and Fe₃Pt) lay about as far below.", "r²SCAN can give a metal moments that are too large, or that the real one lacks, and can choose the wrong order."], "structure": {"cell": {"a": 8.994}, "sites": [["Sc", "24g", 0, 0.1953, 0.2966], ["Co", "12e", 0.1191, 0, 0.5], ["In", "2a", 0, 0, 0]], "relaxed_in": "r²SCAN", "before_relaxation": {"source": "a calculated one from the Alexandria database", "space_group": "Im-3", "cell": {"a": 8.991}, "sites": [["Sc", "24g", 0, 0.1971, 0.2965], ["Co", "12e", 0.12, 0, 0.5], ["In", "2a", 0, 0, 0]]}}, "values": {"formation_energy_eV_per_atom": -0.22, "energy_above_hull_meV_per_atom": 47, "cohesive_energy_eV_per_atom": 4.38, "band_gap_eV": 0.0, "states_at_fermi_level_per_eV_per_atom": 0.67, "unenhanced_sommerfeld_coefficient_mJ_per_K2_per_mol_of_atoms": 1.59, "density_g_per_cm3": 4.6, "volume_Å3_per_atom": 19.14, "magnetic_order": "ferrimagnetic", "kind_of_order_is_decided_in_this_method": true, "net_moment_μB_per_formula_unit": 0.86, "dimensions_of_bonding": 3, "is_polar": false, "nearest_neighbours_Å": {"Co–Co": 2.14, "Sc–Co": 2.48, "Sc–In": 3.19}, "neighbours": {"Sc": "4 Co (1 at 2.48, 2 at 2.75 and 1 at 3.17 Å), 1 In at 3.19 Å and 9 Sc (4 at 3.30, 4 at 3.32 and 1 at 3.51 Å)", "Co": "1 Co at 2.14 Å and 8 Sc (2 at 2.48, 4 at 2.75 and 2 at 3.17 Å)", "In": "12 Sc at 3.19 Å [icosahedron]"}, "lowest_mixture_of_other_formulas": [{"formula": "ScCo", "space_group": "Pm-3m", "share_of_atoms": 0.632, "formation_energy_eV_per_atom": -0.295, "structure_is_from": "the Materials Project"}, {"formula": "Sc3In", "space_group": "P6_3/mmc", "share_of_atoms": 0.21, "formation_energy_eV_per_atom": -0.382, "structure_is_from": "the Materials Project"}, {"formula": "Sc", "share_of_atoms": 0.158}], "energy_above_that_mixture_meV_per_atom": 47}, "notes_on_the_results": {"notes": ["The relaxed crystal is itself among the listed phases, one from Alexandria."]}, "run_times": {"relaxation_and_ground_state": ["The learned potential PET-OMat, first guess at the structure, which DFT may not use (19 atoms): 8 s on 4 vCPUs (AMD EPYC).", "r²SCAN single point, 9 runs: from 8 s (19 atoms, 5×5×5 k-mesh, light settings) to 8.3 min (38 atoms, 128 k-points, spin-polarised) on 4 vCPUs, summing to 15 min.", "r²SCAN relaxation (19 atoms, 5×5×5 k-mesh, spin-polarised, 5 steps): 1.7 min on 4 vCPUs (Intel Xeon Platinum 8259CL).", "r²SCAN relaxation (38 atoms, 54 k-points, spin-polarised, 5 steps): 6 s on one H100 GPU.", "r²SCAN single point (19 atoms, 5×5×5 k-mesh, spin-polarised, light settings): 14 min on 4 vCPUs (Intel Xeon Platinum 8259CL).", "r²SCAN single point (19 atoms, 5×5×5 k-mesh, spin-polarised, light settings): 26 s on one H100 GPU.", "r²SCAN single point, with its SCF unconverged (19 atoms, 5×5×5 k-mesh, spin-polarised, light settings): 5.2 min on 4 vCPUs (AMD EPYC 9R45).", "r²SCAN single point with band energies, 6 runs (19 atoms, 256 k-points, spin-polarised): from 71 s (bands at 38 k-points) to 2.7 min (bands at 48 k-points) on 4 vCPUs, summing to 12 min.", "Together these used 3.2 vCPU-hours and 33 s of an H100."]}}